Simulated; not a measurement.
{"formula": "LaSnSe", "space_group": "P4/nmm", "property": "relaxed structure and formation energy", "method": {"name": "r²SCAN+rVV10", "program": "our DFT code"}, "notes": ["A learned potential took the relaxation's first steps, and DFT finished it. No distortion of lower symmetry was looked for, except any that an order of spins or orbitals brings, so the crystal may be unstable against one.", "The values with spin–orbit coupling rest on a further run, with no atom moved. All the others leave it out.", "The hull is built from a list of measured and predicted phases of these elements, in the same method. Most of those were relaxed by a learned potential and then loosely by DFT, which in a few left the potential's cell as it was.", "The states at the Fermi level are averaged over about 0.1 eV.", "The formation energy is relative to double hcp La, grey Sn and trigonal Se.", "Our list of phases has no other structure of this formula, so none was compared."], "structure": {"origin_choice": 2, "cell": {"a": 4.206, "c": 9.571}, "sites": [["La", "2c", 0.25, 0.25, 0.3035], ["Sn", "2a", 0.75, 0.25, 0], ["Se", "2c", 0.25, 0.25, 0.6265]], "relaxed_in": "r²SCAN+rVV10", "before_relaxation": {"source": "a calculated one from the Alexandria database", "space_group": "P4/nmm", "origin_choice": 2, "cell": {"a": 4.237, "c": 9.581}, "sites": [["La", "2c", 0.25, 0.25, 0.3056], ["Sn", "2a", 0.75, 0.25, 0], ["Se", "2c", 0.25, 0.25, 0.6285]]}}, "values": {"formation_energy_eV_per_atom": -1.563, "energy_above_hull_meV_per_atom": 18, "cohesive_energy_eV_per_atom": 5.03, "band_gap_eV": 0.0, "states_at_fermi_level_per_eV_per_atom": 0.51, "unenhanced_sommerfeld_coefficient_mJ_per_K2_per_mol_of_atoms": 1.21, "density_g_per_cm3": 6.6, "volume_Å3_per_atom": 28.22, "magnetic_order": "none", "formation_energy_with_spin_orbit_eV_per_atom": -1.566, "band_gap_with_spin_orbit_eV": 0.0, "states_at_fermi_level_with_spin_orbit_per_eV_per_atom": 0.51, "dimensions_of_bonding": 3, "is_polar": false, "nearest_neighbours_Å": {"Sn–Sn": 2.97, "La–Se": 3.05}, "neighbours": {"La": "5 Se (4 at 3.05 and 1 at 3.09 Å) and 4 Sn at 3.59 Å", "Sn": "4 Sn at 2.97 Å and 4 La at 3.59 Å", "Se": "5 La (4 at 3.05 and 1 at 3.09 Å) [SeLa₅ square pyramid]"}, "lowest_mixture_of_other_formulas": [{"formula": "La2Se3", "space_group": "Pnma", "share_of_atoms": 0.556, "formation_energy_eV_per_atom": -2.356, "structure_is_by_analogy": true}, {"formula": "LaSn3", "space_group": "Pm-3m", "share_of_atoms": 0.444, "formation_energy_eV_per_atom": -0.612, "structure_is_from": "the Materials Project"}], "energy_above_that_mixture_meV_per_atom": 18}, "repeats": [{"of": "relaxation and ground state", "report": ["VASP relaxed LaSnSe again in r²SCAN+rVV10, from our DFT code's structure but with its own starting spins, with VASP's own PAW files and energies of the elements. Our DFT code's values are in brackets.", "It has space group P4/nmm, with a = 4.211 Å (4.206 Å), c = 9.558 Å (9.571 Å), and no atom shifted by more than 0.009 Å within the cell.", "Formation energy: −1.561 eV per atom (−1.563).", "Volume: 28.25 Å³ per atom (28.22).", "Gap: 0.00 eV (0.00)."], "run_times": {"this_calculation": ["The learned potential PET-OMat, finite-difference Hessian to precondition DFT's relaxation (6 atoms): 8 s on 4 vCPUs (Intel Xeon)."]}}], "notes_on_the_results": {"notes": ["Through its 5 Se, La shares edges with 8 La, and corners with 4 La (La–Se–La 155°). That count leaves out Sn.", "No lower state came from starting with parallel or opposed spins."], "on_the_method": {"known_error": "On compounds with a large volume per atom in our tests, it missed measured formation enthalpies by 0.06 eV per atom and volumes by 1.7% on average. Its competing phases and elements may have used any of our builds. Put on one zero, their energies agreed within 0.13 meV per atom in nine of ten, but about one magnetic run in fifty ended in another state."}}, "run_times": {"relaxation_and_ground_state": ["The learned potential PET-MAD, first guess at the structure, which DFT may not use (6 atoms): 11 s on 4 vCPUs (AMD EPYC).", "Our DFT code, r²SCAN+rVV10 single point, 10 runs: from 8 s (6 atoms, 196 k-points, light settings) to 17 s (12 atoms, 98 k-points, spin-polarised, light settings) on 4 vCPUs (AMD EPYC), summing to 2.1 min.", "Our DFT code, r²SCAN+rVV10 single point, 2 runs (12 atoms, spin-polarised, light settings): 11 s (108 k-points) and 12 s (100 k-points) on 16 vCPUs (AMD EPYC).", "Our DFT code, r²SCAN+rVV10 relaxation (6 atoms, 256 k-points, 5 steps): 22 s on 4 vCPUs (AMD EPYC).", "Our DFT code, r²SCAN+rVV10 relaxation (6 atoms, 576 k-points, 4 steps): 11 s on 16 vCPUs (AMD EPYC).", "Our DFT code, r²SCAN+rVV10 single point with band energies (6 atoms, 256 k-points, bands at 144 k-points): 8 s on 16 vCPUs (AMD EPYC).", "Our DFT code, r²SCAN+rVV10 single point with density of states (6 atoms, 147 k-points, 1,176-point k-mesh for the density of states): 12 s on 4 vCPUs (AMD EPYC).", "Our DFT code, r²SCAN+rVV10+SOC single point with density of states (6 atoms, 147 k-points, 1,176-point k-mesh for the density of states): 19 s on 16 vCPUs (AMD EPYC).", "Together these used 28 vCPU-minutes."]}}